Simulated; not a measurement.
{"material": "amorphous SiO₂/largely crystalline HfO₂ with an oxide layer of 75% La and 25% Mg", "family": "dipole layers between amorphous silica and largely crystalline hafnia", "design": {"dopant": "La", "codopant": "Mg", "share": 25}, "added_cations_1e14_per_cm2": {"La": 5.44, "Mg": 1.81}, "method": "Learned potentials made this structure. NEP89 quenched the two films, and PET-MAD relaxed them, and then, with every mass set to 25 u, melted the middle of the stack at 5000 K, held it at 3200 K for 4.5 ps, cooled it to 1400 K in 9 ps and then to 100 K, and relaxed it. r²SCAN at 500 eV (PAW, Γ point, dipole correction) then relaxed it for up to 12 steps, towards 0.12 eV/Å. Atoms tagged 0 stayed where the potentials put them, and those tagged 2 moved as one body. The undoped stacks' and crystalline oxides' values were calculated beforehand in the DFT code, with the same PAW files. A threshold shift is the vacuum step of a blank, which is the same stack with a layer of HfO₂, less this stack's.", "check_against_measurements": "This method missed its check: for six elements, differences between mean shifts were 0.32 V off, where 0.25 was allowed and predicting no change gives 0.44. That supports a large change's direction, and not its size. The other quantities are unchecked.", "limits": "There is no silicon channel, gate metal or fixed charge, and the layer was put at the interface by hand. The potentials have no explicit long-range electrostatics. PET-MAD's energies favour large dipoles more than r²SCAN's do, so it probably exaggerates differences between layers. The slab's free faces can set its gap. The melt's height is fixed by an assumed volume for each oxide, which the added thickness mostly repeats.", "note": "This is one small glass. Its step scatters from glass to glass by 0.6 to 1.2 V, depending on the layer, so only the mean of many is a prediction. A state's shares are as the DFT code divides it among the atoms, and another division would give other shares.", "zero_of_the_shifts": "The blank only adds HfO₂ to HfO₂, which should shift nothing, yet its vacuum step lies 0.26 ± 0.05 V from that of the stack with no layer, for an unknown cause. So the zero of these shifts is unsure by about that much, and those from the blank were mostly more negative than the measured ones.", "threshold_shift_of_all_cells_V": {"mean": -0.544, "standard_error": 0.069, "cells": 126, "mean_from_the_stack_with_no_layer": -0.279}, "r2SCAN": {"vacuum_step_hafnia_less_silica_eV": -1.306, "slab_gap_eV": 4.45, "highest_filled_state_shares": {"O": 0.94, "Si": 0.01, "Hf": 0.02, "La": 0.02, "Mg": 0.0}, "lowest_empty_state_shares": {"O": 0.5, "Si": 0.01, "Hf": 0.31, "La": 0.17, "Mg": 0.01}, "threshold_shift_V": 0.077, "largest_force_left_eV_per_angstrom": 0.085, "dopants": {"La": {"effective_coordination_number": 5.11, "oxygen_bond_angstrom": 2.414, "share_of_its_oxygens_on_Si": 0.32, "share_of_its_oxygens_on_Hf": 0.6}, "Mg": {"effective_coordination_number": 4.68, "oxygen_bond_angstrom": 2.059, "share_of_its_oxygens_on_Si": 0.1, "share_of_its_oxygens_on_Hf": 0.7}}, "Si_O_Si_bridges": 45, "oxygens_on_one_Si": 6, "O_O_bonds": 0}, "structure_from_the_learned_potentials": {"cell_angstrom": [10.5, 10.5, 29.0], "elements": "O Si O O Si Si O O O O O Si O Si O Si O O Si O O O O Si Si O Si O Si O Si O O O Si Si O O Si O O O Si O Si O Si Si Si O O O Si Si O O O Si O O O O O O O Si O O O O O O O O O Hf Hf O O O O O O O O Hf O O O O O O O Hf O O O O O O Hf Hf O O O O Hf O Hf Hf O O O Hf Hf O O O O Hf O O O Hf O Hf O O O Hf Hf Hf O Hf O Hf O Hf Hf Hf Hf O O Hf O La O O La O O La O O O La La O O Mg Mg O La", "tags": "1000001100100110001011011011110010101011100100010011000011100010000010102122111222221221122212122111122111111221111212211121222222222211112211111111111111111111111", "positions_angstrom": [[8.535, 9.288, 9.539], [5.124, 1.172, 6.171], [5.323, 3.706, 8.509], [8.865, 1.651, 5.874], [7.66, 2.62, 6.393], [10.136, 1.412, 6.844], [7.906, 1.519, 12.658], [3.818, 0.066, 10.585], [8.237, 4.099, 6.14], [4.528, 6.225, 8.515], [0.522, 0.358, 12.518], [8.641, 9.618, 8.001], [7.549, 8.554, 5.149], [3.975, 2.344, 13.099], [2.966, 2.665, 11.895], [0.167, 6.698, 8.535], [8.772, 8.165, 7.299], [3.753, 8.69, 8.976], [2.842, 9.963, 9.395], [9.89, 0.076, 7.722], [9.584, 3.989, 10.401], [4.409, 0.747, 13.011], [0.75, 8.021, 7.739], [9.651, 7.316, 11.497], [1.163, 9.574, 11.828], [2.434, 0.303, 8.034], [7.339, 8.803, 10.516], [8.108, 7.84, 11.563], [2.177, 3.517, 10.786], [3.219, 4.235, 9.805], [5.025, 7.752, 8.559], [9.002, 6.321, 5.33], [6.404, 1.954, 10.253], [10.246, 2.674, 7.872], [7.679, 1.284, 11.072], [6.013, 2.256, 8.706], [7.07, 10.234, 11.237], [3.163, 4.462, 7.111], [10.078, 2.653, 9.563], [1.314, 4.67, 11.532], [5.256, 8.953, 12.521], [3.552, 1.296, 5.79], [1.809, 5.321, 6.809], [0.191, 8.313, 12.204], [9.44, 5.14, 6.358], [1.423, 5.681, 8.362], [2.34, 0.419, 6.425], [10.222, 4.488, 11.856], [8.935, 7.883, 5.69], [7.305, 10.165, 7.276], [1.454, 9.634, 10.205], [10.018, 3.57, 13.142], [4.047, 4.688, 8.503], [1.264, 8.144, 6.189], [5.156, 1.198, 7.809], [0.493, 4.634, 6.089], [6.183, 8.052, 9.68], [4.053, 9.902, 12.089], [9.039, 1.516, 10.162], [9.471, 5.82, 7.836], [0.996, 1.225, 6.019], [10.416, 8.448, 5.286], [9.61, 5.926, 12.311], [2.024, 6.709, 5.943], [6.22, 2.295, 5.681], [6.49, 9.203, 6.228], [7.465, 2.416, 7.997], [5.609, 8.139, 7.083], [10.211, 7.042, 10.012], [2.268, 9.375, 5.902], [1.138, 2.489, 10.047], [5.518, 10.246, 5.493], [4.374, 5.037, 23.801], [0.151, 3.294, 18.201], [6.858, 10.286, 22.034], [8.333, 3.287, 23.42], [9.303, 6.76, 19.772], [8.309, 1.622, 19.434], [0.227, 5.054, 20.174], [1.608, 3.283, 22.035], [4.376, 8.535, 23.798], [6.855, 3.288, 22.038], [9.58, 3.295, 21.833], [4.376, 1.536, 23.798], [2.861, 10.48, 17.826], [5.743, 5.037, 22.328], [4.333, 10.288, 21.841], [7.975, 6.893, 18.153], [8.428, 0.671, 15.508], [1.608, 6.783, 22.037], [1.934, 1.531, 23.848], [9.628, 1.538, 23.787], [3.618, 9.286, 15.268], [0.495, 5.034, 22.32], [8.168, 9.839, 18.007], [7.188, 8.538, 23.849], [1.933, 5.031, 23.85], [0.251, 1.51, 20.183], [5.44, 8.513, 20.237], [5.411, 1.557, 20.143], [1.463, 1.61, 18.298], [0.498, 8.532, 22.317], [4.33, 6.789, 21.842], [2.968, 5.06, 19.768], [0.802, 8.448, 16.37], [5.319, 1.23, 15.781], [3.394, 0.563, 15.891], [3.182, 2.378, 14.546], [6.746, 8.49, 18.68], [0.498, 1.533, 22.317], [7.189, 1.536, 23.848], [2.943, 8.654, 19.746], [2.65, 6.883, 17.959], [9.336, 10.293, 19.714], [4.187, 3.29, 19.616], [1.934, 8.534, 23.848], [8.434, 8.212, 15.434], [6.857, 6.786, 22.038], [1.611, 10.284, 22.032], [1.442, 5.067, 18.337], [5.552, 3.454, 18.055], [5.472, 5.062, 20.162], [9.626, 5.039, 23.794], [9.469, 3.223, 19.798], [9.628, 8.535, 23.789], [8.334, 6.785, 23.421], [4.328, 3.292, 21.843], [9.581, 6.787, 21.832], [7.186, 5.036, 23.851], [3.079, 3.282, 23.427], [8.334, 10.285, 23.418], [5.745, 1.536, 22.326], [9.584, 10.287, 21.832], [3.08, 10.282, 23.424], [0.192, 8.534, 20.098], [6.65, 5.195, 18.369], [2.93, 1.605, 19.755], [4.002, 6.842, 19.688], [3.08, 6.782, 23.427], [5.746, 8.537, 22.326], [4.148, 10.395, 19.66], [8.216, 4.831, 19.605], [5.515, 10.06, 18.173], [1.365, 8.552, 18.343], [5.285, 3.235, 13.2], [6.918, 1.316, 17.532], [7.371, 4.794, 16.512], [0.201, 10.362, 18.186], [5.504, 3.832, 15.353], [2.618, 9.229, 12.506], [2.737, 3.349, 17.874], [10.085, 1.594, 14.087], [5.423, 6.86, 18.2], [8.162, 8.524, 20.143], [1.492, 1.569, 16.199], [9.243, 6.371, 16.055], [2.686, 7.173, 15.516], [1.108, 5.189, 16.288], [3.755, 5.124, 15.457], [2.301, 3.659, 15.831], [9.422, 9.614, 16.408], [0.092, 6.758, 18.255], [6.646, 10.304, 13.906]]}, "structure_after_r2SCAN": {"cell_angstrom": [10.5, 10.5, 29.0], "elements": "O Si O O Si Si O O O O O Si O Si O Si O O Si O O O O Si Si O Si O Si O Si O O O Si Si O O Si O O O Si O Si O Si Si Si O O O Si Si O O O Si O O O O O O O Si O O O O O O O O O Hf Hf O O O O O O O O Hf O O O O O O O Hf O O O O O O Hf Hf O O O O Hf O Hf Hf O O O Hf Hf O O O O Hf O O O Hf O Hf O O O Hf Hf Hf O Hf O Hf O Hf Hf Hf Hf O O Hf O La O O La O O La O O O La La O O Mg Mg O La", "tags": "1000001100100110001011011011110010101011100100010011000011100010000010102122111222221221122212122111122111111221111212211121222222222211112211111111111111111111111", "positions_angstrom": [[8.534, 9.278, 9.537], [5.124, 1.172, 6.171], [5.323, 3.706, 8.509], [8.865, 1.651, 5.874], [7.66, 2.62, 6.393], [10.136, 1.412, 6.844], [7.937, 1.555, 12.58], [3.764, 0.05, 10.598], [8.237, 4.099, 6.14], [4.528, 6.225, 8.515], [0.691, 0.454, 12.435], [8.641, 9.618, 8.001], [7.549, 8.554, 5.149], [3.956, 2.369, 12.875], [2.958, 2.589, 11.664], [0.167, 6.698, 8.535], [8.772, 8.165, 7.299], [3.753, 8.69, 8.976], [2.827, 9.95, 9.383], [9.89, 0.076, 7.722], [9.557, 4.026, 10.396], [4.129, 0.727, 13.054], [0.75, 8.021, 7.739], [9.609, 7.375, 11.455], [1.15, 9.604, 11.764], [2.434, 0.303, 8.034], [7.312, 8.812, 10.498], [8.047, 7.805, 11.526], [2.137, 3.546, 10.705], [3.191, 4.303, 9.784], [5.025, 7.752, 8.559], [9.002, 6.321, 5.33], [6.378, 1.947, 10.24], [10.246, 2.674, 7.872], [7.664, 1.292, 11.031], [6.013, 2.256, 8.706], [7.059, 10.245, 11.197], [3.163, 4.462, 7.111], [10.037, 2.684, 9.542], [1.314, 4.692, 11.513], [5.223, 8.981, 12.495], [3.552, 1.296, 5.79], [1.809, 5.321, 6.809], [0.072, 8.438, 12.173], [9.44, 5.14, 6.358], [1.423, 5.681, 8.362], [2.34, 0.419, 6.425], [10.216, 4.552, 11.829], [8.935, 7.883, 5.69], [7.305, 10.165, 7.276], [1.424, 9.599, 10.147], [10.001, 3.707, 13.146], [4.047, 4.688, 8.503], [1.264, 8.144, 6.189], [5.156, 1.198, 7.809], [0.493, 4.634, 6.089], [6.169, 8.049, 9.674], [3.982, 9.87, 12.093], [9.014, 1.531, 10.107], [9.471, 5.82, 7.836], [0.996, 1.225, 6.019], [10.416, 8.448, 5.286], [9.651, 6.011, 12.304], [2.024, 6.709, 5.943], [6.22, 2.295, 5.681], [6.49, 9.203, 6.228], [7.465, 2.416, 7.997], [5.609, 8.139, 7.083], [10.211, 7.059, 10.004], [2.268, 9.375, 5.902], [1.095, 2.535, 9.984], [5.518, 10.246, 5.493], [4.157, 5.409, 23.304], [-0.047, 3.655, 17.698], [6.641, 10.658, 21.536], [8.116, 3.658, 22.923], [9.101, 7.128, 19.28], [8.131, 1.984, 19.048], [0.028, 5.419, 19.682], [1.392, 3.655, 21.538], [4.159, 8.907, 23.301], [6.638, 3.659, 21.541], [9.364, 3.667, 21.336], [4.16, 1.908, 23.301], [2.644, 10.832, 17.411], [5.526, 5.409, 21.831], [4.117, 10.66, 21.344], [7.783, 7.294, 17.659], [8.294, 1.056, 15.344], [1.392, 7.155, 21.54], [1.717, 1.903, 23.351], [9.411, 1.91, 23.29], [3.492, 9.459, 15.109], [0.278, 5.405, 21.823], [7.946, 10.195, 17.624], [6.971, 8.909, 23.352], [1.716, 5.403, 23.353], [0.076, 1.885, 19.689], [5.207, 8.869, 19.769], [5.218, 1.944, 19.613], [1.273, 1.977, 17.833], [0.281, 8.904, 21.82], [4.113, 7.16, 21.345], [2.763, 5.43, 19.289], [0.476, 8.781, 15.883], [5.187, 1.474, 15.463], [3.291, 0.818, 15.481], [3.182, 2.716, 14.272], [6.531, 8.856, 18.247], [0.282, 1.904, 21.82], [6.972, 1.907, 23.351], [2.725, 9.005, 19.266], [2.433, 7.231, 17.472], [9.141, 10.653, 19.25], [3.986, 3.681, 19.106], [1.717, 8.906, 23.351], [8.116, 8.723, 14.946], [6.64, 7.158, 21.541], [1.394, 10.656, 21.535], [1.246, 5.437, 17.849], [5.345, 3.877, 17.51], [5.282, 5.431, 19.652], [9.41, 5.41, 23.297], [9.286, 3.599, 19.307], [9.412, 8.906, 23.292], [8.117, 7.156, 22.924], [4.112, 3.663, 21.346], [9.364, 7.159, 21.336], [6.97, 5.408, 23.354], [2.862, 3.654, 22.93], [8.118, 10.656, 22.921], [5.529, 1.907, 21.829], [9.367, 10.659, 21.336], [2.864, 10.654, 22.927], [-0.008, 8.887, 19.586], [6.456, 5.596, 17.852], [2.735, 1.999, 19.283], [3.793, 7.212, 19.183], [2.864, 7.154, 22.93], [5.53, 8.908, 21.829], [3.923, 10.759, 19.186], [8.029, 5.19, 19.053], [5.296, 10.405, 17.737], [1.177, 8.905, 17.839], [5.322, 3.166, 12.839], [6.691, 1.72, 17.21], [7.207, 5.242, 15.986], [-0.006, 10.719, 17.704], [5.355, 4.191, 14.856], [2.572, 9.069, 12.431], [2.534, 3.727, 17.396], [10.055, 1.687, 13.965], [5.223, 7.239, 17.715], [7.948, 8.861, 19.715], [1.344, 1.867, 15.746], [9.09, 6.778, 15.576], [2.447, 7.462, 14.899], [0.887, 5.556, 15.796], [3.561, 5.457, 14.908], [2.12, 4.015, 15.345], [9.22, 9.956, 16.109], [-0.117, 7.102, 17.758], [6.685, 10.323, 13.898]]}, "run_times": ["melt and quench of 2 cells with the learned potential PET-MAD, 64 runs (163 atoms): 2,056 to 5,463 s each on 4 vCPUs (AMD EPYC, Intel Xeon).", "r²SCAN relaxation, 126 runs (163 atoms): 130 to 1,142 s each on 16 vCPUs (AMD EPYC, Intel Xeon).", "HSE06 single point, 4 runs (163 atoms): 418 to 1,018 s each on 16 vCPUs (AMD EPYC, Intel Xeon)."]}